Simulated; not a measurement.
{"formula": "Re2PCl13", "space_group": "P2_1/m", "property": "electric field gradients and quadrupole couplings", "method": {"name": "r²SCAN+rVV10", "program": "dft", "known_error": "In our tests on 74 crystals, none a known magnet or with a U, 83 quadrupole couplings lay typically 10% from the measured ones, but small ones can be far off, and in four salts with nearly degenerate d orbitals Fe's Mössbauer splittings were mostly 1.6 to 3 times too large."}, "notes": ["The gradients are for atoms at rest. Vzz is the tensor's principal value of largest size. A coupling is the size of eQVzz/h, for the isotope's tabulated quadrupole moment Q (Stone, IAEA, INDC(NDS)-0833, 2021). A site's number counts its element's sites in the structure's order. The gradients are calculated with harder PAW data than usual, which can change the gradients at elements other than Re by about a tenth.", "Spin–orbit coupling is left out, which can move the gradients at and beside Re. In our tests it moved some heavy elements' by next to nothing, and Bi's in Bi₂Se₃ by over half.", "The gradients are those of the magnetic state, whose order, uneven filling of the orbitals or slight distortion can give a site a gradient or an asymmetry that the structure's symmetry forbids. Where it makes a site's atoms differ, the largest is given. An NQR line leaves out the hyperfine field of that order, which would split it.", "The remaining notes are on the crystal's structure and ground state.", "Without a U, the gap in r²SCAN+rVV10 of a compound with moments on an open d shell can be several times too narrow.", "With spin–orbit coupling a gap in r²SCAN+rVV10 is usually too narrow, so it needn't be nearer the real one than the gap without.", "The magnetic orders were compared without spin–orbit coupling, which is strong on Re, and can change which is lowest.", "r²SCAN+rVV10 can choose the wrong magnetic order, or give one to a crystal that really has none."], "caution": "Some of these results are doubtful; see the notes after them.", "structure": {"cell": {"a": 8.596, "b": 10.427, "c": 9.301, "beta": 99.82}, "sites": [["Re", "2e", 0.1713, 0.25, 0.095], ["Re", "2e", 0.3255, 0.25, 0.8653], ["P", "2e", 0.7431, 0.25, 0.5084], ["Cl", "2e", 0.1958, 0.25, 0.6248], ["Cl", "2e", 0.4579, 0.25, 0.1157], ["Cl", "2e", 0.5136, 0.25, 0.4786], ["Cl", "2e", 0.8227, 0.25, 0.7165], ["Cl", "2e", 0.8998, 0.25, 0.0699], ["Cl", "4f", 0.1473, 0.0806, 0.9145], ["Cl", "4f", 0.1846, 0.5976, 0.5833], ["Cl", "4f", 0.1937, 0.0934, 0.2719], ["Cl", "4f", 0.4944, 0.0915, 0.818]], "relaxed_in": "r²SCAN+rVV10", "starting_structure": "a measured one from the Crystallography Open Database"}, "values": {"sites": {"Re1": {"Vzz_1e21_V_per_m2": 1.93, "asymmetry": 0.83, "Vzz_axis": "towards a neighbouring Cl", "isotope": "187Re", "quadrupole_coupling_size_MHz": 90.3, "highest_NQR_line_MHz": 24.6}, "Re2": {"Vzz_1e21_V_per_m2": 2.29, "asymmetry": 0.33, "Vzz_axis": "towards a neighbouring Cl", "isotope": "187Re", "quadrupole_coupling_size_MHz": 108, "highest_NQR_line_MHz": 31.6}, "P": {"Vzz_1e21_V_per_m2": 0.68, "asymmetry": 0.86}, "Cl1": {"Vzz_1e21_V_per_m2": 16.8, "asymmetry": 0.0, "isotope": "35Cl", "quadrupole_coupling_size_MHz": 33.2, "highest_NQR_line_MHz": 16.6}, "Cl2": {"Vzz_1e21_V_per_m2": -15.8, "asymmetry": 0.52, "isotope": "35Cl", "quadrupole_coupling_size_MHz": 31.2, "highest_NQR_line_MHz": 16.3}, "Cl3": {"Vzz_1e21_V_per_m2": 32.1, "asymmetry": 0.04, "isotope": "35Cl", "quadrupole_coupling_size_MHz": 63.4, "highest_NQR_line_MHz": 31.7}, "Cl4": {"Vzz_1e21_V_per_m2": 32.5, "asymmetry": 0.04, "isotope": "35Cl", "quadrupole_coupling_size_MHz": 64.2, "highest_NQR_line_MHz": 32.1}, "Cl5": {"Vzz_1e21_V_per_m2": 17.4, "asymmetry": 0.13, "isotope": "35Cl", "quadrupole_coupling_size_MHz": 34.3, "highest_NQR_line_MHz": 17.2}, "Cl6": {"Vzz_1e21_V_per_m2": -15.4, "asymmetry": 0.55, "isotope": "35Cl", "quadrupole_coupling_size_MHz": 30.3, "highest_NQR_line_MHz": 15.9}, "Cl7": {"Vzz_1e21_V_per_m2": 31.8, "asymmetry": 0.01, "isotope": "35Cl", "quadrupole_coupling_size_MHz": 62.8, "highest_NQR_line_MHz": 31.4}, "Cl8": {"Vzz_1e21_V_per_m2": 17.4, "asymmetry": 0.08, "isotope": "35Cl", "quadrupole_coupling_size_MHz": 34.4, "highest_NQR_line_MHz": 17.2}, "Cl9": {"Vzz_1e21_V_per_m2": 17.4, "asymmetry": 0.05, "isotope": "35Cl", "quadrupole_coupling_size_MHz": 34.3, "highest_NQR_line_MHz": 17.2}}}, "ground_state": {"method": "r²SCAN+rVV10", "program": "dft", "energy_above_hull_meV_per_atom": 0, "magnetic_order": "antiferromagnetic"}, "notes_on_the_results": {"notes": ["By Löwdin's projections, Re1's d orbitals hold 5.37 electrons, and dxy + dx²−y² − (dxz + dyz)/2 − dz² is +0.01, with z along the axis of Vzz; Re2's d orbitals hold 5.37 electrons, and dxy + dx²−y² − (dxz + dyz)/2 − dz² is +0.01, with z along the axis of Vzz. These counts move charge from anions to cations, so they compare only between sites with like neighbours, and to about 0.03 electron. A positive imbalance makes Vzz more positive, but uneven p orbitals, which aren't counted, often outweigh it.", "Where the asymmetry is near 1, Vzz's sign and axis say little."]}, "run_times": {"this_property": ["r²SCAN+rVV10 single point with electric field gradients (32 atoms, 48 k-points, spin-polarised, 800 eV cutoff): 8.7 min on 16 vCPUs (Intel Xeon).", "r²SCAN+rVV10 single point (32 atoms, 48 k-points, spin-polarised): 90 s on 16 vCPUs (AMD EPYC).", "Together these used 2.7 vCPU-hours."]}}